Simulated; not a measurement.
{"material": "amorphous SiO₂/largely crystalline HfO₂ with an oxide layer of 75% Y and 25% La", "family": "dipole layers between amorphous silica and largely crystalline hafnia", "design": {"dopant": "Y", "codopant": "La", "share": 25}, "added_cations_1e14_per_cm2": {"La": 1.81, "Y": 5.44}, "method": "Learned potentials made this structure. NEP89 quenched the two films, and PET-MAD relaxed them, and then, with every mass set to 25 u, melted the middle of the stack at 5000 K, held it at 3200 K for 4.5 ps, cooled it to 1400 K in 9 ps and then to 100 K, and relaxed it. r²SCAN at 500 eV (PAW, Γ point, dipole correction) then relaxed it for up to 12 steps, towards 0.12 eV/Å. Atoms tagged 0 stayed where the potentials put them, and those tagged 2 moved as one body. The undoped stacks' and crystalline oxides' values were calculated beforehand in the DFT code, with the same PAW files. A threshold shift is the vacuum step of a blank, which is the same stack with a layer of HfO₂, less this stack's.", "check_against_measurements": "This method missed its check: for six elements, differences between mean shifts were 0.32 V off, where 0.25 was allowed and predicting no change gives 0.44. That supports a large change's direction, and not its size. The other quantities are unchecked. Measured with Y alone, in other stacks: −0.14 V for 0.1 nm of its oxide, and −0.22 V for 0.7 nm (Zheng et al., IEEE Transactions on Electron Devices, 2022).", "limits": "There is no silicon channel, gate metal or fixed charge, and the layer was put at the interface by hand. The potentials have no explicit long-range electrostatics. PET-MAD's energies favour large dipoles more than r²SCAN's do, so it probably exaggerates differences between layers. The slab's free faces can set its gap. The melt's height is fixed by an assumed volume for each oxide, which the added thickness mostly repeats.", "note": "This is one small glass. Its step scatters from glass to glass by 0.6 to 1.2 V, depending on the layer, so only the mean of many is a prediction. A state's shares are as the DFT code divides it among the atoms, and another division would give other shares.", "zero_of_the_shifts": "The blank only adds HfO₂ to HfO₂, which should shift nothing, yet its vacuum step lies 0.26 ± 0.05 V from that of the stack with no layer, for an unknown cause. So the zero of these shifts is unsure by about that much, and those from the blank were mostly more negative than the measured ones.", "threshold_shift_of_all_cells_V": {"mean": -0.357, "standard_error": 0.072, "cells": 128, "mean_from_the_stack_with_no_layer": -0.092}, "r2SCAN": {"vacuum_step_hafnia_less_silica_eV": -1.191, "slab_gap_eV": 4.208, "highest_filled_state_shares": {"O": 0.95, "Si": 0.02, "Hf": 0.01, "Y": 0.02, "La": 0.0}, "lowest_empty_state_shares": {"O": 0.39, "Si": 0.0, "Hf": 0.6, "Y": 0.0, "La": 0.0}, "threshold_shift_V": 0.175, "largest_force_left_eV_per_angstrom": 0.688, "dopants": {"La": {"effective_coordination_number": 5.49, "oxygen_bond_angstrom": 2.463, "share_of_its_oxygens_on_Si": 0.55, "share_of_its_oxygens_on_Hf": 0.55}, "Y": {"effective_coordination_number": 5.85, "oxygen_bond_angstrom": 2.29, "share_of_its_oxygens_on_Si": 0.61, "share_of_its_oxygens_on_Hf": 0.5}}, "Si_O_Si_bridges": 39, "oxygens_on_one_Si": 18, "O_O_bonds": 0}, "structure_from_the_learned_potentials": {"cell_angstrom": [10.5, 10.5, 29.0], "elements": "O Si O O O Si Si Si Si O O Si O O O O Si O O O O O O Si O Si O O O O O Si O O O O Si O O Si O O Si O Si Si O O O Si Si Si Si O Si Si O Si O O O Si Si O O O O O O O O O O Hf O O O Hf Hf Hf O O O Hf O O O O Hf Hf Hf Hf O Hf Hf O O O O O Hf Hf O O O Hf Hf Hf O O O O O O O Hf O O O O O O O Hf O O Hf Hf Hf O O Hf O O O O Hf O O O O O O Hf O Y O Y Y Y La O Y La O O O Y O O O O O O", "tags": "10011101111111000001100011010111011110101011100001010001110100000111000122221112212121111111212211222121222122221112111221121212211122112211221211111111111111111111", "positions_angstrom": [[3.91, 6.8, 13.14], [4.524, 10.298, 5.726], [1.972, 4.996, 6.272], [3.167, 10.287, 9.766], [4.787, 4.296, 10.56], [5.731, 3.398, 11.518], [3.104, 3.962, 6.842], [8.894, 9.099, 15.104], [3.849, 6.925, 14.797], [0.964, 8.8, 9.855], [8.316, 6.346, 12.616], [6.849, 10.322, 13.386], [2.265, 3.678, 13.233], [7.135, 3.147, 10.51], [4.598, 0.019, 7.364], [3.506, 0.895, 5.063], [0.924, 6.164, 6.737], [7.426, 4.479, 6.119], [9.435, 8.549, 8.436], [7.757, 1.149, 13.475], [7.532, 8.154, 10.782], [1.912, 10.171, 6.668], [0.801, 6.593, 8.306], [9.848, 1.529, 6.07], [10.438, 8.881, 14.692], [8.262, 6.755, 11.069], [3.828, 8.836, 5.502], [6.401, 10.142, 11.832], [4.62, 3.964, 6.175], [10.195, 2.459, 14.368], [1.533, 6.06, 12.305], [0.008, 7.657, 9.258], [3.237, 8.404, 8.021], [6.473, 4.108, 12.76], [2.172, 3.994, 10.681], [4.077, 8.453, 15.291], [2.008, 9.636, 10.751], [7.57, 10.186, 7.319], [7.849, 3.518, 14.83], [2.565, 8.672, 6.546], [5.76, 0.083, 14.61], [9.697, 3.078, 6.477], [9.432, 3.483, 15.351], [2.658, 8.524, 11.753], [2.864, 6.938, 11.904], [2.15, 1.126, 5.946], [9.974, 0.565, 7.383], [9.91, 5.659, 6.353], [6.497, 2.114, 6.706], [3.393, 4.791, 9.928], [7.138, 0.727, 6.136], [6.903, 9.565, 10.376], [8.919, 4.444, 6.825], [8.658, 4.427, 8.444], [4.135, 9.626, 8.649], [7.319, 4.368, 9.375], [5.571, 9.356, 9.432], [1.351, 4.43, 12.079], [6.092, 4.233, 8.321], [1.476, 0.36, 11.605], [2.488, 2.455, 6.842], [8.942, 10.105, 8.202], [6.124, 3.7, 6.778], [1.508, 7.546, 6.063], [8.492, 1.073, 5.291], [7.338, 5.706, 10.237], [8.164, 10.43, 9.677], [9.752, 6.822, 10.405], [3.309, 4.565, 8.307], [6.03, 0.002, 5.19], [0.724, 1.404, 5.213], [3.318, 6.345, 10.442], [3.637, 2.761, 22.119], [5.387, 3.877, 22.4], [0.141, 5.287, 21.919], [5.381, 5.248, 23.869], [5.408, 6.645, 20.123], [7.19, 0.186, 19.744], [7.108, 5.466, 19.763], [7.14, 1.294, 23.51], [7.138, 0.038, 21.928], [3.667, 4.229, 18.099], [1.886, 10.498, 23.882], [5.336, 2.777, 18.55], [7.135, 8.011, 22.111], [5.506, 1.361, 20.009], [1.937, 9.719, 20.06], [7.193, 1.561, 18.138], [3.929, 10.392, 15.863], [3.839, 0.15, 19.813], [0.184, 5.646, 19.78], [1.822, 3.1, 18.435], [3.626, 5.288, 21.919], [8.874, 2.876, 18.701], [8.891, 3.876, 22.403], [8.884, 5.251, 23.87], [3.3, 1.805, 18.93], [5.315, 4.125, 20.207], [8.893, 10.498, 23.88], [5.388, 10.499, 23.883], [5.385, 9.129, 22.41], [3.631, 5.594, 19.728], [3.634, 0.037, 21.926], [3.781, 7.052, 18.209], [0.14, 2.761, 22.121], [3.631, 6.539, 23.504], [1.888, 3.878, 22.407], [10.47, 0.073, 19.805], [0.139, 0.039, 21.922], [0.134, 8.013, 22.114], [5.391, 2.441, 23.93], [1.88, 7.692, 23.934], [8.824, 4.166, 20.304], [0.432, 1.603, 18.588], [4.253, 9.728, 18.015], [3.639, 1.292, 23.51], [7.1, 4.009, 18.332], [7.016, 6.775, 18.126], [0.193, 6.942, 17.767], [1.89, 2.441, 23.937], [5.386, 7.689, 23.932], [4.998, 5.848, 15.246], [1.715, 2.842, 16.468], [7.133, 6.542, 23.499], [1.869, 6.726, 19.895], [7.13, 5.287, 21.914], [5.49, 8.029, 18.624], [8.886, 9.129, 22.406], [0.14, 1.29, 23.51], [3.004, 1.146, 14.608], [1.931, 4.171, 20.238], [8.81, 8.014, 18.236], [7.142, 2.762, 22.116], [8.881, 7.691, 23.931], [0.044, 4.215, 18.401], [5.441, 9.315, 20.278], [1.884, 9.129, 22.407], [3.633, 8.012, 22.12], [2.438, 6.297, 15.345], [2.08, 10.004, 16.58], [1.884, 5.249, 23.881], [8.889, 2.442, 23.937], [8.919, 6.66, 19.778], [0.134, 6.543, 23.504], [8.611, 7.786, 16.086], [0.502, 0.902, 15.968], [10.345, 3.943, 11.97], [0.338, 6.855, 15.537], [8.544, 2.971, 12.61], [2.881, 1.68, 12.498], [7.203, 5.842, 14.465], [8.835, 9.321, 20.253], [7.155, 1.534, 15.825], [3.434, 3.738, 15.384], [10.33, 9.447, 18.181], [8.806, 0.018, 15.887], [4.899, 2.112, 11.947], [1.951, 8.348, 18.181], [9.755, 5.05, 15.327], [8.856, 1.373, 20.062], [9.257, 2.59, 16.703], [7.744, 9.024, 13.917], [7.157, 9.317, 18.239], [4.992, 2.022, 16.586]]}, "structure_after_r2SCAN": {"cell_angstrom": [10.5, 10.5, 29.0], "elements": "O Si O O O Si Si Si Si O O Si O O O O Si O O O O O O Si O Si O O O O O Si O O O O Si O O Si O O Si O Si Si O O O Si Si Si Si O Si Si O Si O O O Si Si O O O O O O O O O O Hf O O O Hf Hf Hf O O O Hf O O O O Hf Hf Hf Hf O Hf Hf O O O O O Hf Hf O O O Hf Hf Hf O O O O O O O Hf O O O O O O O Hf O O Hf Hf Hf O O Hf O O O O Hf O O O O O O Hf O Y O Y Y Y La O Y La O O O Y O O O O O O", "tags": "10011101111111000001100011010111011110101011100001010001110100000111000122221112212121111111212211222121222122221112111221121212211122112211221211111111111111111111", "positions_angstrom": [[4.329, 7.022, 12.904], [4.524, 10.298, 5.726], [1.972, 4.996, 6.272], [3.121, 10.371, 9.633], [4.812, 4.411, 10.572], [5.569, 3.203, 11.371], [3.104, 3.962, 6.842], [9.825, 9.371, 14.502], [4.666, 7.262, 14.508], [1.037, 8.738, 9.862], [8.356, 6.257, 12.678], [7.634, 10.6, 13.006], [2.743, 4.084, 13.042], [7.012, 3.028, 10.378], [4.598, 0.019, 7.364], [3.506, 0.895, 5.063], [0.924, 6.164, 6.737], [7.426, 4.479, 6.119], [9.435, 8.549, 8.436], [8.393, 1.525, 12.908], [7.42, 8.047, 10.726], [1.912, 10.171, 6.668], [0.801, 6.593, 8.306], [9.848, 1.529, 6.07], [11.392, 9.16, 14.194], [8.281, 6.756, 11.144], [3.828, 8.836, 5.502], [6.684, 10.29, 11.745], [4.62, 3.964, 6.175], [11.304, 2.364, 13.959], [1.818, 6.423, 12.395], [0.017, 7.663, 9.267], [3.237, 8.404, 8.021], [6.265, 3.666, 12.772], [2.106, 4.364, 10.573], [5.228, 8.711, 14.836], [2.018, 9.74, 10.663], [7.57, 10.186, 7.319], [8.782, 3.732, 14.44], [2.565, 8.672, 6.546], [6.784, 0.268, 14.402], [9.697, 3.078, 6.477], [10.478, 3.536, 14.725], [2.86, 8.772, 11.683], [3.18, 7.209, 11.788], [2.15, 1.126, 5.946], [9.974, 0.565, 7.383], [9.91, 5.659, 6.353], [6.497, 2.114, 6.706], [3.46, 4.951, 9.878], [7.138, 0.727, 6.136], [6.933, 9.539, 10.327], [8.919, 4.444, 6.825], [8.658, 4.427, 8.444], [4.135, 9.626, 8.649], [7.304, 4.314, 9.356], [5.552, 9.352, 9.459], [1.603, 4.774, 12.096], [6.092, 4.233, 8.321], [1.332, 0.463, 11.384], [2.488, 2.455, 6.842], [8.942, 10.105, 8.202], [6.124, 3.7, 6.778], [1.508, 7.546, 6.063], [8.492, 1.073, 5.291], [7.499, 5.5, 10.421], [8.204, 10.382, 9.656], [9.758, 6.881, 10.461], [3.309, 4.565, 8.307], [6.03, 0.002, 5.19], [0.724, 1.404, 5.213], [3.479, 6.537, 10.333], [4.637, 2.957, 21.504], [6.387, 4.074, 21.785], [1.14, 5.484, 21.303], [6.38, 5.445, 23.254], [6.456, 6.844, 19.494], [8.166, 0.396, 19.17], [8.094, 5.644, 19.132], [8.14, 1.491, 22.894], [8.138, 0.234, 21.312], [4.686, 4.446, 17.558], [2.886, 10.694, 23.266], [6.268, 2.961, 18.024], [8.134, 8.208, 21.495], [6.46, 1.532, 19.465], [2.92, 9.853, 19.463], [8.131, 1.808, 17.644], [4.881, 10.648, 15.408], [4.785, 0.304, 19.196], [1.128, 5.836, 19.157], [2.835, 3.317, 17.828], [4.625, 5.485, 21.303], [9.888, 3.048, 18.106], [9.891, 4.072, 21.788], [9.884, 5.447, 23.255], [4.29, 2.001, 18.37], [6.36, 4.318, 19.614], [9.892, 10.695, 23.264], [6.388, 10.695, 23.268], [6.385, 9.325, 21.795], [4.618, 5.806, 19.135], [4.634, 0.233, 21.311], [4.809, 7.273, 17.658], [1.14, 2.958, 21.505], [4.631, 6.736, 22.888], [2.888, 4.075, 21.791], [11.506, 0.225, 19.181], [1.139, 0.235, 21.307], [1.133, 8.209, 21.498], [6.391, 2.638, 23.314], [2.88, 7.888, 23.318], [9.772, 4.35, 19.681], [1.448, 1.791, 18.023], [5.39, 9.989, 17.434], [4.638, 1.488, 22.894], [8.079, 4.27, 17.598], [7.986, 6.963, 17.377], [1.007, 7.095, 17.214], [2.89, 2.637, 23.322], [6.385, 7.885, 23.316], [5.722, 6.058, 14.866], [2.754, 3.052, 15.922], [8.132, 6.738, 22.884], [2.829, 6.898, 19.22], [8.13, 5.484, 21.299], [6.493, 8.269, 18.026], [9.885, 9.326, 21.791], [1.139, 1.486, 22.895], [3.727, 1.239, 14.214], [2.927, 4.395, 19.648], [9.811, 8.244, 17.69], [8.141, 2.959, 21.501], [9.881, 7.888, 23.315], [1.028, 4.383, 17.826], [6.423, 9.5, 19.693], [2.883, 9.326, 21.792], [4.633, 8.208, 21.504], [3.243, 7.116, 15.345], [3.122, 10.158, 16.221], [2.884, 5.446, 23.265], [9.888, 2.638, 23.321], [9.824, 6.857, 19.196], [1.133, 6.74, 22.888], [9.521, 7.988, 15.42], [1.44, 0.933, 15.707], [10.586, 4.288, 12.178], [1.178, 7.024, 14.789], [8.521, 3.562, 12.197], [2.567, 1.833, 12.468], [8.086, 6.051, 15.019], [9.87, 9.482, 19.624], [8.107, 1.76, 15.39], [4.506, 3.794, 14.696], [11.288, 9.686, 17.487], [9.663, 0.199, 15.387], [4.535, 2.045, 11.54], [2.891, 8.342, 17.381], [10.857, 5.087, 14.891], [9.872, 1.526, 19.454], [10.232, 2.721, 16.142], [8.754, 9.396, 13.254], [8.16, 9.523, 17.679], [5.92, 2.241, 16.053]]}, "run_times": ["melt and quench of 2 cells with the learned potential PET-MAD, 64 runs (164 atoms): 2,254 to 5,238 s each on 4 vCPUs (AMD EPYC, Intel Xeon).", "r²SCAN relaxation, 128 runs (164 atoms): 128 to 759 s each on 16 vCPUs (AMD EPYC, Intel Xeon).", "HSE06 single point, 4 runs (164 atoms): 476 to 512 s each on 16 vCPUs (AMD EPYC)."]}